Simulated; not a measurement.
{"property": "migration barrier, by several methods", "host": "InGaZnO4", "host_structure": "ordered crystalline", "defect": "interstitial N", "charge": -1, "unpaired_electrons": 0, "definition": "The highest point of the lowest path that was found on which the guest can travel without end in at least one direction, counted from the defect's lowest form (a form is a relaxed local minimum), at a fixed charge and spin. As for diffusion in equilibrium, the path needn't pass through that form, though a guest that starts there has to get out of it first. The guest may take a host atom's site while that atom stays beside it (within 3.3 Å for the lowest form, unless the path has a lower one, and about 4.6 Å on the way, or 0.3 Å more in the larger cell). It leaves out the energy to form the defect, and any trapping at others. That path is r²SCAN's, for travel along [0 1 0]. A rough first look in r²SCAN tried the charges +3, +1, −1 and −3. This one was taken as the lowest of those over part of the gap. It needn't be the stable one at a given Fermi level.", "in_every_method": "The structures are r²SCAN's, in fixed supercells on the host's r²SCAN lattice, and the other methods' values are at those. A method shares the doubts of those that it builds on. There is no zero-point, thermal or spin–orbit term, and the two functionals have no added dispersion term. The values are for supercells with no spin polarisation, and a state with opposite moments on two parts of the defect can be lower. A charged cell has a uniform background, and no correction, which would nearly cancel in a barrier.", "check_against_measurements": "The only measured barriers of interstitials in oxides were of H, Li and He in TiO₂, SnO₂ and In₂O₃. The methods agreed far better with each other than with those. The search can miss a lower form or path, which no later method would mend, and a measured barrier can include trapping or be along a harder direction.", "methods": [{"method": "r²SCAN", "program": "dft", "how": "Plane-wave PAW DFT, on the host's r²SCAN lattice, with the supercell fixed and all atoms free. Forms were relaxed from many starts and joined by climbing-image elastic bands, in r²SCAN at 420 eV, in 84 sites with one mean-value k-point. The search then went on from its low forms and hops in 252 sites with one mean-value k-point. In all it took 183 relaxations and 121 bands in r²SCAN. r²SCAN's barrier is from single points on the deciding structures, at 520 eV with 2×2×2 k-points. Those runs were made earlier, and aren't among the times below.", "known_error": "It missed 5 measured barriers in oxides by 0.42 eV on average (at worst 1.16 too low).", "barrier_eV": 1.14}, {"method": "HSE06", "program": "dft", "how": "r²SCAN's value, plus the change from r²SCAN to HSE06 in self-consistent single points, in 84 sites at 520 eV with one mean-value k-point.", "known_error": "It missed 5 measured barriers in oxides by 0.44 eV on average (at worst 1.17 too low).", "barrier_eV": 1.32}, {"method": "RPA+ on r²SCAN's orbitals", "program": "dft", "how": "r²SCAN's value, plus the change from r²SCAN to exact exchange with random-phase correlation and a local short-range correction, evaluated once on r²SCAN's orbitals. That is for the whole cell of 84 sites at 500 eV, without the cores' correlation, at the one k-point (½, ½, 0).", "known_error": "It missed 5 measured barriers in oxides by 0.47 eV on average (at worst 1.16 too low). Another k-point moved its change by up to 0.24 eV in a test with a small gap, and by 0.03 or less in four others.", "barrier_eV": 1.04, "each_run_with_its_scf": ["19.9 minutes on 32 vCPUs, with 24 GiB", "21.2 minutes on 32 vCPUs, with 24 GiB"]}, {"method": "RPA+ on HSE06's orbitals", "program": "dft", "how": "HSE06's value, plus the change from HSE06 to exact exchange with random-phase correlation and a local short-range correction, evaluated once on HSE06's orbitals. That is for the whole cell of 84 sites at 500 eV, without the cores' correlation, at the one k-point (½, ½, 0).", "known_error": "It missed 5 measured barriers in oxides by 0.47 eV on average (at worst 1.16 too low). Other k-points moved its change by up to 0.05 eV in five hops in Si and Ge.", "barrier_eV": 1.07, "each_run_with_its_scf": ["25.4 minutes on 32 vCPUs, with 34 GiB", "28.9 minutes on 32 vCPUs, with 34 GiB"]}, {"method": "CCSD(T) embedded in RPA+", "program": "dft", "how": "The value in RPA+ on HSE06's orbitals, plus the change when coupled cluster with singles, doubles and perturbative triples replaces it for 62 electrons on and around 1 N, 2 O, 2 Ga and 2 Zn, in the same cell and at the same k-point. It keeps about 8 to 11 virtual natural orbitals for each occupied one, with an MP2 correction for more. The rest of the crystal stays in RPA+.", "known_error": "It missed 5 measured barriers in oxides by 0.46 eV on average (at worst 1.13 too low). A larger region or more virtual orbitals moved it by up to 0.03 eV in five simple closed-shell hops.", "barrier_eV": 1.14, "each_run_with_its_scf_and_rpa": ["62.6 minutes on 32 vCPUs, with 41 GiB", "55.9 minutes on 32 vCPUs, with 40 GiB"]}], "warnings_in_those_runs": {"correlation_precision": "With these settings, the correlated method runs partly below double precision."}, "structures": {"about": "r²SCAN's places in the smaller cell, in Å, of the atoms near the change, at the minimum and then at the saddle, where like atoms are paired by nearness. The saddle needn't lie beside the minimum, so the arrows needn't show a single hop, and an atom's periodic image may be nearer to the guest than the place that is shown. A star marks CCSD(T)'s region.", "unit_cell_ang": [[5.758, 0.0, 0.0], [0.0, 3.296, 0.0], [-2.003, 0.0, 8.598]], "supercell_ang": [[3.755, 0.0, 8.598], [-5.758, 9.887, 0.0], [-5.758, -9.887, 0.0]], "atoms": ["N* 0.00 0.00 0.00 → 0.62 0.07 -1.39", "O* 0.40 -1.04 -0.98 → -0.07 -1.30 0.14", "Ga* 1.39 -2.48 -0.51 → 1.22 -2.29 -0.64", "Ga* 1.22 1.28 -0.55 → 1.35 1.29 -0.27", "O* 1.32 1.16 -2.41 → 1.39 1.37 -2.44", "Zn* -1.82 -0.43 -0.61 → -1.65 -0.58 -0.70", "Zn* 0.20 -0.51 1.93 → 0.18 -0.66 2.01", "In 0.33 -0.64 -3.29 → 0.29 -0.60 -3.44", "O 1.40 -2.51 -2.48 → 1.32 -2.39 -2.48", "O -1.88 -0.55 1.94 → -1.84 -0.54 1.92", "O 1.29 -2.23 1.59 → 1.32 -2.28 2.24", "O -1.72 -0.51 -2.60 → -1.75 -0.68 -2.65", "O 0.33 -3.99 -0.24 → 0.37 -3.96 -0.24", "O 1.32 1.18 2.19 → 1.27 1.05 1.67", "O -2.68 -2.16 -0.18 → -2.74 -2.21 -0.14", "O 0.32 2.89 -0.22 → 0.34 2.86 -0.19", "Zn -1.63 -3.79 -0.57 → -1.62 -3.77 -0.58", "O -2.82 1.18 -0.11 → -2.66 1.05 -0.19", "O 3.01 1.12 -0.07 → 3.20 1.18 -0.09", "O 3.20 -2.28 -0.17 → 2.99 -2.21 -0.06", "Zn -1.65 2.69 -0.59 → -1.61 2.68 -0.56", "Zn 0.26 -3.86 2.04 → 0.25 -3.88 2.01"]}, "run_times": ["r²SCAN single point, in the DFT code, 2 runs (85 atoms): 7 to 8 s each on 16 vCPUs (AMD EPYC).", "HSE06 single point, in the DFT code, 2 runs (85 atoms): 48 to 49 s each on 16 vCPUs (AMD EPYC).", "RPA+ single point on r²SCAN's orbitals, in the DFT code, 2 runs (85 atoms): 1,194 to 1,273 s each on 32 vCPUs (AMD EPYC).", "RPA+ single point on HSE06's orbitals, in the DFT code, 2 runs (85 atoms): 1,524 to 1,733 s each on 32 vCPUs (AMD EPYC).", "CCSD(T) within RPA+ single point on HSE06's orbitals, in the DFT code, 2 runs (85 atoms): 3,353 to 3,759 s each on 32 vCPUs (AMD EPYC)."]}